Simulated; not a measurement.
{"material": "amorphous Al₃₁Bi₁₇Ge₁₁Te₄₁ oxide", "family": "optical oxide films and glasses", "design": {"base": "Te", "second": "Al", "second_percent": 31, "third": "Bi", "third_percent": 17, "fourth": "Ge", "fourth_percent": 11}, "nominal_atomic_percent": {"Al": 11.23, "Bi": 6.16, "Ge": 3.99, "O": 63.77, "Te": 14.86}, "method": "One cell of this glass, which learned potentials quenched from the melt and DFT then relaxed. One cell's values scatter about the glass's. Springs kept the hot anions from pairing. So fast a quench leaves more disorder than a real glass has, and the composition may really crystallise or unmix. VASP then calculated the cells in r²SCAN+rVV10 at one k-point, without spin. A cell counts as relaxed if no force is over 0.15 eV/Å. A learned potential proposes how the ions follow a strain or a field, and directions in which it slides are pinned. That can leave one cell's modulus a fifth too high. The moduli are Voigt's averages, an upper bound. Neighbours are counted within 1.32 times the cation's usual distance to its three nearest anions, and their means are over the cations. The mean bond length averages each kind of bond's median. The formation energy is from the elements' crystals and molecules, whose runs had their own cutoff and k-meshes, with no correction. The electrons' responses are plain r²SCAN's. The spectrum is of independent electrons on a finer mesh, with the empty bands raised by HSE06's shift. Tauc's line is fitted where α is 30,000 to 200,000 per cm, and no gap is given where it ends well below the cells' lowest transitions. The index is at 633 nm, from ε∞ in a finite field, with that spectrum's dispersion.", "check_against_measurements": {"summary": "Against measurements on dense films and bulk glasses of oxides and oxynitrides, this method's mean error, and its root-mean-square error in a change, were: density 1% low and 5% (45 cases); Young's modulus 18% low and 21% (29 cases); index 1% high and 3% (34 cases); dielectric constant κ 3% low and 37% (76 cases); Tauc gap 13% low and 23% (31 cases, and 1 with no value). Over amorphous materials of all sorts, they were 1% high and 2% for 50 bond lengths, and 1% high and 13% for 53 coordination numbers. No formation energy or thermal conductivity was compared.", "properties": {"density": {"bar": "met", "least_change_taken_as_resolved": "12%"}, "Young's modulus": {"bar": "missed, with an error in a change of 21% (23% among films), against a bar of 11% and 64% for predicting no change", "least_change_taken_as_resolved": "26%"}, "refractive index": {"bar": "missed, with an error in a change of 4.1% among films, against a bar of 3.5% and 19% for predicting no change", "least_change_taken_as_resolved": "7%"}, "dielectric constant κ": {"bar": "missed, with an error in a change of 37% (45% among films), against a bar of 15% and 90% for predicting no change", "least_change_taken_as_resolved": "57%"}, "Tauc gap": {"bar": "missed, with an error in a change of 23%, against a bar of 9% and 39% for predicting no change", "least_change_taken_as_resolved": "26%"}, "mean bond length": {"bar": "missed, with an error in a change of 2.7% among films, against a bar of 2% and 22% for predicting no change", "least_change_taken_as_resolved": "4%"}, "mean coordination number": {"bar": "missed, with an error in a change of 13% (15% among films), against a bar of 10% and 69% for predicting no change", "least_change_taken_as_resolved": "17%"}}}, "atoms_in_the_cell": {"Al": 12, "Bi": 6, "Ge": 4, "O": 65, "Te": 15}, "density_g_per_cm3": 5.315, "youngs_modulus_gpa": 59.394, "mean_coordination": 4.378, "mean_bond_length_angstrom": 1.954, "formation_energy_ev_per_atom": -1.839, "bulk_modulus_gpa": 39.708, "shear_modulus_gpa": 23.744, "failures": [], "structure_from_the_learned_potential": {"cubic_cell_side_angstrom": 11.394, "positions_angstrom": {"Al": [[9.716, 8.91, 9.359], [6.899, 7.625, 4.055], [3.26, 10.16, 11.293], [8.659, 5.897, 10.245], [9.924, 9.051, 3.868], [5.684, 10.807, 9.453], [0.947, 3.239, 1.437], [2.82, 2.451, 3.432], [3.274, 6.529, 7.654], [4.688, 7.169, 1.527], [3.875, 3.213, 6.694], [4.299, 3.85, 0.844]], "Bi": [[7.049, 4.959, 7.204], [7.593, 9.539, 6.732], [5.273, 10.459, 3.565], [8.794, 0.818, 8.921], [3.052, 9.894, 6.661], [2.101, 6.082, 0.456]], "Ge": [[0.988, 3.789, 4.946], [1.585, 8.364, 9.51], [10.203, 5.846, 1.508], [11.082, 10.058, 6.554]], "O": [[8.688, 7.513, 9.616], [4.052, 10.735, 9.899], [10.447, 8.874, 7.611], [9.909, 10.253, 5.16], [2.63, 3.138, 5.199], [1.734, 11.232, 11.179], [6.579, 0.727, 4.314], [4.365, 5.689, 0.616], [7.045, 5.608, 9.453], [9.916, 5.429, 3.203], [2.713, 2.433, 7.904], [1.978, 1.679, 1.837], [6.055, 7.357, 2.56], [8.765, 5.885, 0.601], [4.349, 2.935, 10.655], [6.708, 10.428, 10.844], [7.994, 3.195, 8.203], [10.16, 9.82, 2.363], [3.318, 9.202, 4.268], [3.058, 7.176, 2.295], [9.879, 4.75, 9.773], [11.066, 7.42, 1.41], [2.446, 8.603, 11.03], [6.945, 10.199, 2.167], [11.016, 2.898, 5.604], [10.82, 0.161, 9.862], [4.237, 3.055, 2.569], [1.285, 3.531, 3.221], [0.569, 5.469, 5.148], [8.616, 7.92, 4.034], [10.832, 2.456, 0.984], [4.893, 6.679, 8.243], [5.107, 4.114, 5.612], [6.805, 3.427, 3.747], [6.197, 9.034, 4.876], [2.999, 0.684, 3.903], [1.72, 9.672, 8.375], [1.001, 2.482, 10.02], [10.836, 0.463, 6.848], [11.148, 7.854, 4.385], [5.294, 3.504, 8.079], [2.816, 7.786, 6.493], [9.431, 9.5, 11.204], [6.864, 5.985, 4.765], [7.241, 7.381, 7.375], [0.197, 4.9, 1.065], [8.478, 2.131, 2.296], [5.893, 9.606, 8.118], [3.498, 10.648, 1.608], [0.088, 0.865, 3.804], [0.548, 4.4, 7.917], [2.465, 3.997, 0.795], [6.252, 1.076, 9.191], [5.006, 8.634, 0.545], [4.721, 1.554, 6.25], [9.395, 5.034, 7.015], [1.196, 10.031, 5.719], [11.316, 8.323, 10.092], [8.467, 1.602, 10.995], [4.236, 6.5, 4.79], [6.182, 3.689, 1.059], [2.155, 6.808, 9.005], [8.519, 10.12, 8.761], [7.42, 0.392, 6.852], [3.061, 4.828, 7.313]], "Te": [[6.55, 1.785, 5.897], [10.168, 6.308, 4.885], [1.933, 11.301, 2.534], [2.662, 7.433, 4.334], [6.931, 9.05, 0.677], [6.48, 2.281, 2.272], [5.426, 4.993, 3.978], [2.088, 3.881, 8.925], [10.22, 1.162, 5.088], [1.228, 0.626, 9.532], [11.024, 9.231, 0.74], [10.045, 3.73, 8.212], [9.554, 1.135, 1.043], [6.034, 2.924, 9.735], [6.38, 7.522, 9.058]]}}, "structure_relaxed_by_dft": {"cubic_cell_side_angstrom": 11.464, "positions_angstrom": {"Al": [[9.778, 9.001, 9.43], [6.943, 7.648, 4.149], [3.204, 10.293, 11.323], [8.74, 5.969, 10.27], [9.961, 9.084, 3.908], [5.726, 10.87, 9.534], [0.965, 3.267, 1.444], [2.853, 2.469, 3.442], [3.299, 6.564, 7.734], [4.747, 7.203, 1.581], [3.895, 3.241, 6.739], [4.322, 3.882, 0.85]], "Bi": [[7.107, 4.974, 7.269], [7.65, 9.599, 6.813], [5.319, 10.443, 3.566], [8.848, 0.846, 8.953], [3.071, 9.932, 6.698], [2.147, 6.142, 0.497]], "Ge": [[1.003, 3.797, 4.961], [1.594, 8.418, 9.582], [10.286, 5.883, 1.483], [11.149, 10.126, 6.585]], "O": [[8.741, 7.599, 9.67], [4.089, 10.81, 9.968], [10.495, 8.978, 7.676], [9.972, 10.309, 5.183], [2.66, 3.164, 5.222], [1.703, 11.353, 11.18], [6.498, 0.704, 4.342], [4.408, 5.725, 0.663], [7.115, 5.668, 9.495], [9.958, 5.493, 3.184], [2.724, 2.472, 7.947], [1.986, 1.687, 1.844], [6.068, 7.389, 2.674], [8.85, 5.921, 0.558], [4.376, 2.965, 10.714], [6.741, 10.484, 10.937], [8.073, 3.223, 8.264], [10.16, 9.797, 2.366], [3.369, 9.206, 4.34], [3.104, 7.205, 2.35], [9.959, 4.831, 9.767], [11.152, 7.457, 1.363], [2.454, 8.697, 11.105], [7.005, 10.243, 2.172], [11.099, 2.892, 5.618], [10.869, 0.207, 9.872], [4.268, 3.068, 2.566], [1.315, 3.536, 3.233], [0.562, 5.484, 5.129], [8.664, 7.938, 4.132], [10.885, 2.507, 1.024], [4.929, 6.717, 8.313], [5.15, 4.122, 5.666], [6.821, 3.427, 3.754], [6.267, 9.084, 4.95], [3.044, 0.695, 3.889], [1.757, 9.717, 8.43], [1.007, 2.5, 10.053], [10.907, 0.472, 6.862], [11.199, 7.885, 4.395], [5.344, 3.505, 8.138], [2.846, 7.801, 6.543], [9.507, 9.591, 11.262], [6.887, 5.991, 4.833], [7.275, 7.418, 7.432], [0.233, 4.94, 1.088], [8.488, 2.156, 2.245], [5.939, 9.655, 8.203], [3.482, 10.748, 1.57], [0.096, 0.849, 3.833], [0.558, 4.411, 7.938], [2.489, 4.025, 0.8], [6.291, 1.086, 9.279], [5.097, 8.651, 0.6], [4.72, 1.57, 6.312], [9.456, 5.04, 7.028], [1.201, 10.072, 5.752], [11.386, 8.409, 10.152], [8.569, 1.658, 11.021], [4.231, 6.476, 4.848], [6.203, 3.696, 1.048], [2.188, 6.852, 9.095], [8.565, 10.208, 8.835], [7.403, 0.381, 6.884], [3.091, 4.862, 7.377]], "Te": [[6.539, 1.751, 5.919], [10.238, 6.331, 4.872], [1.96, 11.394, 2.54], [2.69, 7.451, 4.392], [6.988, 9.105, 0.678], [6.487, 2.306, 2.27], [5.459, 5.009, 4.045], [2.084, 3.916, 8.956], [10.304, 1.165, 5.109], [1.2, 0.662, 9.538], [11.071, 9.283, 0.76], [10.103, 3.764, 8.243], [9.606, 1.187, 1.027], [6.051, 2.93, 9.802], [6.42, 7.559, 9.107]]}}, "run_times": ["melt and quench on the learned potential PET-MAD-S 1.6 (with VASP's single points, to correct its pressure), 6 runs (97 to 102 atoms): 6,701 to 10,129 s each on 4 vCPUs (AMD EPYC).", "r²SCAN+rVV10 relaxation in VASP, 6 runs (97 to 102 atoms): 648 to 2,125 s each on 16 vCPUs (AMD EPYC, Intel Xeon).", "r²SCAN response to a field in VASP, 4 runs (97 to 102 atoms): 949 to 2,819 s each on 16 vCPUs (AMD EPYC, Intel Xeon).", "r²SCAN+rVV10 force constants in VASP, 4 runs (97 to 102 atoms): 1,092 to 1,371 s each on 16 vCPUs (AMD EPYC).", "r²SCAN+rVV10 elastic constants in VASP, 6 runs (97 to 102 atoms): 1,025 to 2,416 s each on 16 vCPUs (AMD EPYC, Intel Xeon).", "HSE06 levels in VASP, 4 runs (97 to 102 atoms): 199 to 280 s each on 16 vCPUs (AMD EPYC, Intel Xeon).", "r²SCAN optical spectrum in VASP, 4 runs (97 to 102 atoms): 522 to 898 s each on 16 vCPUs (AMD EPYC, Intel Xeon).", "r²SCAN response to a field in VASP (again, by damped steps, as the Born charges had missed their sum rule) (102 atoms): 3,736 s on 16 vCPUs (AMD EPYC)."]}